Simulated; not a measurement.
{"material": "amorphous SiO₂/largely crystalline HfO₂ with an oxide layer of 50% Ce and 50% Nb", "family": "dipole layers between amorphous silica and largely crystalline hafnia", "design": {"dopant": "Nb", "codopant": "Ce", "share": 50}, "added_cations_1e14_per_cm2": {"Ce": 3.63, "Nb": 3.63}, "method": "Learned potentials made this structure. NEP89 quenched the two films, and PET-MAD relaxed them, and then, with every mass set to 25 u, melted the middle of the stack at 5000 K, held it at 3200 K for 4.5 ps, cooled it to 1400 K in 9 ps and then to 100 K, and relaxed it. r²SCAN at 500 eV (PAW, Γ point, dipole correction) then relaxed it for up to 12 steps, towards 0.12 eV/Å. Atoms tagged 0 stayed where the potentials put them, and those tagged 2 moved as one body. The undoped stacks' and crystalline oxides' values were calculated beforehand in the DFT code, with the same PAW files. A threshold shift is the vacuum step of a blank, which is the same stack with a layer of HfO₂, less this stack's.", "check_against_measurements": "This method missed its check: for six elements, differences between mean shifts were 0.32 V off, where 0.25 was allowed and predicting no change gives 0.44. That supports a large change's direction, and not its size. The other quantities are unchecked. No measured shift was compared for Ce. No measured shift was compared for Nb.", "limits": "There is no silicon channel, gate metal or fixed charge, and the layer was put at the interface by hand. The potentials have no explicit long-range electrostatics. PET-MAD's energies favour large dipoles more than r²SCAN's do, so it probably exaggerates differences between layers. The slab's free faces can set its gap. The melt's height is fixed by an assumed volume for each oxide, which the added thickness mostly repeats.", "note": "This is one small glass. Its step scatters from glass to glass by 0.6 to 1.2 V, depending on the layer, so only the mean of many is a prediction. A state's shares are as the DFT code divides it among the atoms, and another division would give other shares.", "zero_of_the_shifts": "The blank only adds HfO₂ to HfO₂, which should shift nothing, yet its vacuum step lies 0.26 ± 0.05 V from that of the stack with no layer, for an unknown cause. So the zero of these shifts is unsure by about that much, and those from the blank were mostly more negative than the measured ones.", "threshold_shift_of_all_cells_V": {"mean": -0.477, "standard_error": 0.052, "cells": 123, "mean_from_the_stack_with_no_layer": -0.204}, "r2SCAN": {"vacuum_step_hafnia_less_silica_eV": -0.283, "slab_gap_eV": 1.144, "highest_filled_state_shares": {"Si": 0.0, "O": 0.96, "Hf": 0.04, "Ce": 0.0, "Nb": 0.0}, "lowest_empty_state_shares": {"Si": 0.0, "O": 0.05, "Hf": 0.0, "Ce": 0.94, "Nb": 0.0}, "threshold_shift_V": -1.113, "largest_force_left_eV_per_angstrom": 0.112, "dopants": {"Ce": {"effective_coordination_number": 5.02, "oxygen_bond_angstrom": 2.245, "share_of_its_oxygens_on_Si": 0.14, "share_of_its_oxygens_on_Hf": 0.82}, "Nb": {"effective_coordination_number": 4.57, "oxygen_bond_angstrom": 1.927, "share_of_its_oxygens_on_Si": 0.05, "share_of_its_oxygens_on_Hf": 0.86}}, "Si_O_Si_bridges": 44, "oxygens_on_one_Si": 8, "O_O_bonds": 0}, "structure_from_the_learned_potentials": {"cell_angstrom": [10.5, 10.5, 30.0], "elements": "Si O O Si O O O O O O O O O O Si O O O O Si O Si O Si O O O Si O O Si O Si Si O O O O O Si O O Si Si Si Si Si O O O O O O Si Si O O O Si Si Si Si O O O O O O Si Si O O O O Hf O O Hf Hf O O Hf O O O O O Hf Hf O O Hf Hf O O Hf O O O O O Hf O O O Hf Hf Hf O O Hf O O O Hf O O O O O O O O Hf O Hf Hf Hf Hf O O O O O O O O Hf Hf Hf Hf O O O O Ce O O Ce O Nb O O O O O Ce Nb O O Ce Nb O O O Nb O O O O", "tags": "10011111001101001000000010101101100110010001010000011001001111001111100122122122222111111222112121112121222112121222112211221121211122121222111111111111111111111111111111", "positions_angstrom": [[5.79, 5.705, 10.004], [6.033, 1.217, 6.491], [3.886, 8.082, 8.807], [3.828, 3.579, 13.94], [1.242, 1.261, 12.065], [10.112, 6.961, 11.673], [10.086, 0.386, 10.121], [6.441, 4.33, 10.561], [4.447, 2.524, 8.218], [1.002, 2.716, 5.454], [3.504, 2.578, 12.729], [7.862, 2.241, 11.494], [8.086, 0.843, 8.177], [1.387, 7.927, 9.87], [3.244, 1.565, 8.747], [6.092, 9.52, 8.023], [3.832, 5.132, 13.211], [9.304, 9.105, 8.226], [6.905, 5.936, 6.22], [1.547, 9.244, 6.058], [5.449, 5.414, 8.47], [9.769, 4.477, 8.687], [0.288, 3.91, 7.587], [2.596, 6.413, 6.181], [7.687, 9.852, 15.589], [10.462, 9.365, 5.779], [7.955, 9.493, 10.308], [6.982, 0.121, 7.193], [2.544, 3.78, 14.899], [4.365, 5.969, 10.755], [2.14, 1.703, 6.069], [8.669, 4.734, 11.711], [3.684, 6.362, 12.14], [4.805, 9.402, 8.994], [7.857, 9.764, 6.125], [8.728, 3.426, 9.385], [2.154, 6.88, 12.072], [8.753, 5.523, 7.997], [1.642, 5.239, 5.583], [2.863, 1.392, 11.839], [5.622, 3.816, 6.318], [9.032, 7.354, 6.162], [8.516, 5.862, 6.433], [8.007, 1.362, 12.843], [4.952, 2.414, 6.667], [0.081, 0.214, 11.682], [9.152, 8.893, 6.591], [4.192, 6.049, 6.162], [2.104, 0.169, 5.517], [2.278, 7.878, 5.476], [9.487, 4.816, 5.572], [2.941, 1.88, 10.279], [0.693, 9.235, 12.032], [5.515, 5.344, 6.834], [2.284, 7.912, 8.558], [5.408, 9.279, 10.515], [2.138, 6.531, 7.736], [2.01, 1.713, 7.705], [8.86, 10.285, 9.229], [0.981, 7.784, 11.404], [10.158, 5.316, 11.559], [7.902, 3.666, 10.769], [3.814, 0.082, 8.585], [1.738, 9.137, 7.662], [0.121, 5.028, 9.996], [9.3, 0.34, 12.677], [6.75, 7.012, 10.214], [3.639, 0.022, 12.143], [6.836, 8.496, 10.908], [0.465, 4.179, 5.997], [3.65, 2.209, 5.72], [4.398, 7.591, 12.932], [7.272, 10.134, 24.479], [2.024, 3.123, 24.497], [4.683, 9.931, 19.189], [2.025, 10.128, 24.485], [4.468, 6.62, 24.546], [5.774, 4.544, 16.482], [5.897, 3.123, 23.005], [9.712, 3.127, 24.543], [7.272, 3.13, 24.473], [0.652, 10.128, 23.013], [9.714, 6.63, 24.536], [5.897, 8.179, 18.788], [2.388, 9.231, 15.284], [8.708, 10.03, 20.153], [0.363, 1.008, 18.738], [6.655, 8.463, 16.839], [7.15, 5.005, 20.371], [2.024, 6.63, 24.495], [4.468, 3.118, 24.541], [0.654, 3.13, 23.022], [4.306, 6.574, 18.869], [5.216, 6.714, 16.819], [10.037, 4.878, 22.727], [5.204, 9.7, 13.118], [2.06, 8.376, 22.533], [8.244, 8.554, 18.204], [6.144, 9.925, 20.73], [0.512, 4.696, 18.649], [7.309, 8.378, 22.528], [7.5, 8.256, 20.201], [10.035, 8.379, 22.721], [3.859, 5.05, 20.003], [2.064, 4.88, 22.54], [8.567, 8.378, 24.11], [3.316, 1.371, 24.118], [1.568, 1.344, 20.341], [4.711, 0.494, 14.676], [7.31, 4.886, 22.524], [4.561, 3.368, 19.305], [4.467, 10.12, 24.543], [2.539, 6.637, 17.951], [9.713, 10.128, 24.536], [8.563, 1.378, 24.107], [7.307, 1.379, 22.521], [5.464, 1.41, 19.134], [6.162, 6.718, 20.875], [10.036, 1.381, 22.723], [4.781, 1.371, 22.722], [0.757, 10.049, 20.979], [6.092, 4.929, 18.612], [4.786, 4.874, 22.73], [3.316, 8.37, 24.119], [8.257, 0.844, 17.929], [1.187, 5.346, 14.633], [8.564, 4.878, 24.11], [1.746, 8.373, 20.366], [5.898, 10.124, 23.011], [0.388, 4.295, 16.032], [3.68, 8.072, 20.045], [4.082, 3.916, 17.358], [2.06, 1.383, 22.533], [4.784, 8.372, 22.728], [5.457, 10.254, 17.13], [7.274, 6.629, 24.489], [6.054, 3.249, 20.836], [0.655, 6.629, 23.018], [5.903, 6.624, 23.016], [3.319, 4.871, 24.123], [1.628, 8.038, 16.859], [8.684, 6.36, 20.177], [2.843, 6.5, 15.312], [0.67, 3.219, 20.923], [6.618, 0.569, 12.983], [1.817, 3.299, 17.198], [5.314, 8.6, 15.026], [10.301, 9.513, 16.478], [9.2, 8.524, 14.775], [8.706, 3.723, 20.117], [9.637, 10.106, 18.202], [5.943, 5.616, 14.719], [7.036, 3.116, 16.785], [0.37, 7.122, 15.32], [7.944, 7.322, 15.699], [5.113, 3.251, 14.857], [7.466, 1.35, 20.087], [10.321, 4.879, 20.245], [3.061, 0.051, 20.09], [2.611, 1.347, 16.546], [6.758, 1.395, 15.679], [4.621, 6.852, 14.829], [6.862, 8.496, 12.499], [3.272, 9.198, 17.65], [8.184, 2.124, 14.238], [3.584, 10.371, 16.094], [0.697, 8.606, 18.645], [0.529, 4.82, 12.815], [2.713, 2.593, 19.19], [0.786, 6.587, 20.857]]}, "structure_after_r2SCAN": {"cell_angstrom": [10.5, 10.5, 30.0], "elements": "Si O O Si O O O O O O O O O O Si O O O O Si O Si O Si O O O Si O O Si O Si Si O O O O O Si O O Si Si Si Si Si O O O O O O Si Si O O O Si Si Si Si O O O O O O Si Si O O O O Hf O O Hf Hf O O Hf O O O O O Hf Hf O O Hf Hf O O Hf O O O O O Hf O O O Hf Hf Hf O O Hf O O O Hf O O O O O O O O Hf O Hf Hf Hf Hf O O O O O O O O Hf Hf Hf Hf O O O O Ce O O Ce O Nb O O O O O Ce Nb O O Ce Nb O O O Nb O O O O", "tags": "10011111001101001000000010101101100110010001010000011001001111001111100122122122222111111222112121112121222112121222112211221121211122121222111111111111111111111111111111", "positions_angstrom": [[5.688, 5.68, 10.02], [6.033, 1.217, 6.491], [3.886, 8.082, 8.807], [3.485, 3.669, 13.908], [1.072, 1.311, 12.056], [9.97, 7.042, 11.52], [9.982, 0.407, 10.141], [6.327, 4.287, 10.544], [4.447, 2.524, 8.218], [1.002, 2.716, 5.454], [3.249, 2.631, 12.712], [7.86, 2.303, 11.486], [8.086, 0.843, 8.177], [1.358, 8.002, 9.843], [3.244, 1.565, 8.747], [6.092, 9.52, 8.023], [3.632, 5.179, 13.137], [9.304, 9.105, 8.226], [6.905, 5.936, 6.22], [1.547, 9.244, 6.058], [5.449, 5.414, 8.47], [9.769, 4.477, 8.687], [0.288, 3.91, 7.587], [2.596, 6.413, 6.181], [7.193, 9.973, 15.415], [10.462, 9.365, 5.779], [7.913, 9.422, 10.293], [6.982, 0.121, 7.193], [2.163, 3.931, 14.799], [4.213, 5.914, 10.678], [2.14, 1.703, 6.069], [8.532, 4.856, 11.585], [3.525, 6.375, 12.04], [4.805, 9.402, 8.994], [7.857, 9.764, 6.125], [8.694, 3.439, 9.359], [1.997, 6.903, 12.01], [8.753, 5.523, 7.997], [1.642, 5.239, 5.583], [2.681, 1.439, 11.794], [5.622, 3.816, 6.318], [9.032, 7.354, 6.162], [8.516, 5.862, 6.433], [7.828, 1.402, 12.821], [4.952, 2.414, 6.667], [-0.075, 0.244, 11.708], [9.152, 8.893, 6.591], [4.192, 6.049, 6.162], [2.104, 0.169, 5.517], [2.278, 7.878, 5.476], [9.487, 4.816, 5.572], [2.838, 1.917, 10.243], [0.555, 9.273, 12.019], [5.515, 5.344, 6.834], [2.284, 7.912, 8.558], [5.374, 9.303, 10.536], [2.138, 6.531, 7.736], [2.01, 1.713, 7.705], [8.808, 10.26, 9.233], [0.861, 7.85, 11.347], [10.031, 5.402, 11.467], [7.825, 3.697, 10.714], [3.814, 0.082, 8.585], [1.738, 9.137, 7.662], [0.11, 5.046, 9.972], [9.128, 0.358, 12.695], [6.625, 6.989, 10.306], [3.446, 0.048, 12.036], [6.779, 8.484, 10.958], [0.465, 4.179, 5.997], [3.65, 2.209, 5.72], [4.287, 7.62, 12.763], [6.65, 10.365, 24.329], [1.402, 3.354, 24.346], [4.106, 10.148, 19.044], [1.402, 10.359, 24.334], [3.845, 6.851, 24.395], [5.337, 4.678, 16.449], [5.274, 3.354, 22.855], [9.089, 3.358, 24.392], [6.649, 3.362, 24.322], [0.029, 10.36, 22.862], [9.091, 6.861, 24.386], [5.355, 8.41, 18.665], [1.97, 9.39, 15.083], [8.11, 10.299, 20.0], [-0.17, 1.236, 18.539], [6.182, 8.629, 16.748], [6.598, 5.236, 20.267], [1.402, 6.861, 24.345], [3.845, 3.349, 24.39], [0.031, 3.36, 22.871], [3.782, 6.785, 18.737], [4.774, 6.888, 16.709], [9.414, 5.109, 22.577], [5.018, 9.789, 13.032], [1.438, 8.607, 22.382], [7.736, 8.746, 18.111], [5.551, 10.175, 20.592], [0.009, 4.89, 18.524], [6.686, 8.608, 22.377], [6.919, 8.469, 20.098], [9.413, 8.61, 22.571], [3.234, 5.271, 19.832], [1.441, 5.112, 22.389], [7.944, 8.609, 23.959], [2.694, 1.602, 23.968], [0.973, 1.542, 20.21], [4.438, 0.617, 14.503], [6.688, 5.117, 22.373], [3.969, 3.588, 19.202], [3.845, 10.352, 24.393], [2.055, 6.881, 17.715], [9.091, 10.359, 24.385], [7.941, 1.609, 23.956], [6.685, 1.61, 22.371], [4.908, 1.625, 18.978], [5.539, 6.939, 20.713], [9.413, 1.612, 22.572], [4.158, 1.602, 22.571], [0.13, 10.275, 20.816], [5.518, 5.138, 18.53], [4.163, 5.105, 22.58], [2.694, 8.601, 23.968], [7.732, 0.993, 17.7], [0.837, 5.523, 14.564], [7.941, 5.109, 23.96], [1.193, 8.619, 20.251], [5.275, 10.355, 22.86], [-0.029, 4.459, 15.925], [3.113, 8.291, 19.875], [3.581, 4.046, 17.245], [1.438, 1.614, 22.383], [4.162, 8.603, 22.577], [4.994, 10.428, 16.994], [6.651, 6.86, 24.339], [5.473, 3.462, 20.696], [0.032, 6.86, 22.868], [5.28, 6.855, 22.865], [2.697, 5.102, 23.973], [1.13, 8.308, 16.722], [8.08, 6.625, 20.06], [2.512, 6.628, 15.092], [0.079, 3.417, 20.765], [6.423, 0.632, 12.773], [1.314, 3.36, 17.048], [4.887, 8.735, 14.913], [9.766, 9.697, 16.336], [8.69, 8.628, 14.595], [8.137, 3.964, 19.937], [9.124, 10.286, 18.063], [5.631, 5.702, 14.696], [6.651, 3.318, 16.774], [-0.04, 7.302, 15.159], [7.486, 7.468, 15.652], [4.727, 3.335, 14.876], [6.873, 1.584, 19.954], [9.783, 5.098, 20.091], [2.461, 0.229, 19.957], [2.241, 1.519, 16.272], [6.42, 1.55, 15.688], [4.298, 6.942, 14.702], [6.827, 8.532, 12.557], [2.757, 9.467, 17.475], [7.927, 2.144, 14.233], [3.195, 10.522, 15.854], [0.187, 8.846, 18.5], [0.334, 4.904, 12.751], [2.146, 2.762, 19.057], [0.193, 6.828, 20.688]]}, "run_times": ["melt and quench of 2 cells with the learned potential PET-MAD, 64 runs (170 atoms): 2,594 to 6,460 s each on 4 vCPUs (AMD EPYC, Intel Xeon).", "r²SCAN relaxation, 128 runs (170 atoms): 470 to 13,228 s each on 16 vCPUs (AMD EPYC, Intel Xeon).", "HSE06 single point, 4 runs (170 atoms): 803 to 1,091 s each on 16 vCPUs (AMD EPYC)."]}